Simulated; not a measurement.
{"formula": "Sr2Pt5Ge4", "space_group": "Fmmm", "property": "plasma frequency and Fermi velocity", "method": {"name": "r²SCAN", "program": "The DFT code and BoltzTraP2 26.3.1", "known_error": "In our tests on 28 metals, its plasma frequencies missed the measured ones by 13% in the median and were mostly too high, most of all in the magnets Fe and FeSn, at 1.7 and 2.6 times the measured."}, "notes": ["BoltzTraP2 interpolated the bands from 1144 irreducible k-points. The sums over the Fermi surface are at 300 K, without spin–orbit coupling. The plasma frequency is Drude's, unscreened. All electrons are taken to have one mean free path λ, which isn't calculated. Correlations that make electrons heavier are left out."], "values": {"plasma_frequency_eV": 3.78, "rms_fermi_velocity_1e5_m_per_s": 4.83, "resistivity_times_mean_free_path_1e-16_ohm_m2": 18.4, "lowest_plasma_frequency_eV": 2.65, "highest_plasma_frequency_eV": 5.28, "resistivity_times_mean_free_path_along_best_axis_1e-16_ohm_m2": 10.8, "resistivity_times_mean_free_path_along_worst_axis_1e-16_ohm_m2": 29.9}, "structure": {"cell": {"a": 5.599, "b": 10.414, "c": 15.157}, "sites": [["Sr", "8i", 0, 0, 0.3671], ["Pt", "4a", 0, 0, 0], ["Pt", "8e", 0.25, 0.25, 0], ["Pt", "8f", 0.25, 0.25, 0.25], ["Ge", "16m", 0, 0.162, 0.1258]], "relaxed_in": "r²SCAN", "starting_structure": "a calculated one from the Alexandria database"}, "ground_state": {"method": "r²SCAN", "program": "dft", "energy_above_hull_meV_per_atom": 81, "magnetic_order": "none"}, "notes_on_the_results": {"notes": ["The plasma frequency is 5.28 eV along c, 2.79 along a and 2.65 along b, with a root mean square of 3.78. On their own k-mesh, these sums have 0.47 states per eV and atom at the Fermi level.", "The resistivity times λ is 10.8 × 10⁻¹⁶ Ω m² along c, 26.9 along a and 29.9 along b, with a harmonic mean of 18.4."]}, "run_times": {"this_property": ["r²SCAN single point with band energies, 7 runs (11 atoms, 240 k-points): from 14 s (bands at 70 k-points) to 61 s (bands at 320 k-points) on 16 vCPUs, summing to 4.2 min.", "BoltzTraP2, band interpolation and Boltzmann transport, 4 runs (11 atoms, 6 bands): from 3 s (70 irreducible k-points) to 8 s (1,144 irreducible k-points) on 4 vCPUs (AMD EPYC), summing to 18 s.", "Together these used 68 vCPU-minutes."]}}